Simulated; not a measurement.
{"formula": "Ba2CuZrSe5", "space_group": "Cmc2_1", "property": "orbital make-up of the electronic states", "method": {"name": "r²SCAN+rVV10, with Löwdin's projections of the states", "program": "our DFT code", "known_error": "In our tests on 61 crystals, our DFT code and VASP agreed within 0.05 eV on a centre and 1 point on a share nine times in ten, but another choice of orbitals often changes a share by 10 to 60% of itself, and typically moves a centre by 0.1 eV, or by 0.3 for an early metal's d and 0.7 for a metal's p."}, "notes": ["Our DFT code projects the states on free atoms' orbitals, made orthogonal by Löwdin's method, and our own script averages over energy, so counts and shares are approximate.", "A shell's centre is the mean energy of the middle 80% of its filled states, over all its element's atoms, and its marks are the means around their 10% and 90% points. Its count includes its share of the bonds, so a formally empty shell has one too.", "Energies are from the Fermi level, and states are counted down to −12 eV, or −17 for Ba 5p, Zr 4d and Se 4p. A shell may have gaps between its marks, so its centre is a mean and needn't be a level. Weight in a distant band can pull a mark far out, and the centre too.", "Densities of states are of both spins, and are converged to about 5%, except beside narrow peaks and in dips. Those at the Fermi level are averaged over about 0.1 eV, so beside a steep edge they take in its tail.", "The rest of the states lies in shells that aren't named, such as most elements' outer s, or in no orbital, as between the atoms. Most metals' empty p shells aren't projected on, so their neighbours' counts and shares take in part of that weight.", "The empty d shell of Ba is projected on for the shares, and not for the counts.", "The d shell of Ba is wide enough to take in part of the neighbours' states, so its weight at the Fermi level can be too high.", "These states are calculated without spin–orbit coupling, which would split Ba 5p and Se 4p."], "structure": {"cell": {"a": 4.093, "b": 18.345, "c": 12.973}, "sites": [["Ba", "4a", 0, 0.1217, 0], ["Ba", "4a", 0, 0.1227, 0.364], ["Cu", "4a", 0, 0.4366, 0.2623], ["Zr", "4a", 0, 0.1942, 0.676], ["Se", "4a", 0, 0.0444, 0.6691], ["Se", "4a", 0, 0.3024, 0.0372], ["Se", "4a", 0, 0.3053, 0.3187], ["Se", "4a", 0, 0.3384, 0.681], ["Se", "4a", 0, 0.4986, 0.4224]], "relaxed_in": "r²SCAN+rVV10", "starting_structure": "a calculated one from the Alexandria database"}, "values": {"filled_shells": {"Ba 5p": {"electrons_per_atom": 6.0, "centre_eV": -12.42, "lower_mark_eV": -13.3, "upper_mark_eV": -11.3}, "Cu 3d": {"electrons_per_atom": 9.6, "centre_eV": -2.3, "lower_mark_eV": -3.4, "upper_mark_eV": -0.7}, "Zr 4d": {"electrons_per_atom": 2.6, "centre_eV": null, "lower_mark_eV": null, "upper_mark_eV": -1.3}, "Se 4p": {"electrons_per_atom": 5.0, "centre_eV": -2.23, "lower_mark_eV": -3.9, "upper_mark_eV": -0.6}}, "states_at_the_fermi_level_per_eV_per_atom": 0.42, "mean_states_per_eV_per_atom_in_ranges_from_the_fermi_level": {"−1.5 to 0 eV": 0.85, "−0.3 to 0 eV": 0.48, "0 to 0.3 eV": 0.3, "0 to 1.5 eV": 0.12}, "shares_at_the_fermi_level_percent": {"Se 4p": 69, "Cu 3d": 22, "Zr 4d": 4, "Ba 5d": 3, "the rest": 3}, "states_at_the_fermi_level_per_eV_per_atom_of_its_element": {"Ba 5d": 0.052, "Cu 3d": 0.82, "Zr 4d": 0.15, "Se 4p": 0.52}}, "ground_state": {"method": "r²SCAN+rVV10", "program": "our DFT code", "energy_above_hull_meV_per_atom": 54, "magnetic_order": "none"}, "notes_on_the_results": {"notes": ["Part of Zr 4d lies far down, among the s bands, which pull its lower mark down to −8.9 eV, and can pull its centre too, which comes out at −3.06 eV, so neither is given as a value.", "Within 1.5 eV of the Fermi level the density of states, per eV and atom and averaged over about 0.1 eV, is highest (1.34) at −1.30 eV. Within 1.5 eV of the Fermi level it is lowest (0.005) at +0.65 eV."]}, "run_times": {"this_property": ["Our DFT code, r²SCAN+rVV10 single point with density of states, 2 runs (18 atoms, 243 k-points, 1,445-point k-mesh for the density of states): 7.0 to 7.4 min each on 16 vCPUs (Intel Xeon).", "Of these, the runs added for the analysis of the shells (methods run: r²SCAN+rVV10) used 1.9 vCPU-hours.", "Of these, the runs added for the analysis of the Fermi level (methods run: r²SCAN+rVV10) used 2.0 vCPU-hours.", "A calculation may also rest on runs that weren't added for it."]}}